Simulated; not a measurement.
{"formula": "SrW4O12", "space_group": "Im-3m", "property": "magnetic moments under pressure", "method": {"name": "r²SCAN+U (U = 3 eV on W), from cells of slightly less and more volume with the shape and atoms relaxed, at 0 K", "program": "dft", "known_error": "In our tests of r²SCAN on three strongly magnetic metals, the net moment's fall with pressure was within 12% of the measured one in two of them, but three times too small in YFe₂, and in 29 crystals whose d ln m/d ln V was 1 or more, another meta-GGA found no magnetic order in half, and typically differed by a factor of two in the rest."}, "notes": ["The values leave out spin–orbit coupling.", "The remaining notes are on the crystal's structure and ground state.", "r²SCAN+U can choose the wrong magnetic order, or give one to a crystal that really has none."], "caution": "The crystal's structure or ground state is in some doubt; see the notes after the results.", "values": {"log_moment_slope_with_log_volume": null, "hydrostatic_bulk_modulus_GPa": 244}, "structure": {"cell": {"a": 7.691}, "sites": [["Sr", "2a", 0, 0, 0], ["W", "8c", 0.25, 0.25, 0.25], ["O", "24h", 0, 0.2463, 0.2463]], "relaxed_in": "r²SCAN+U (U = 3 eV on W)", "starting_structure": "a calculated one from the Alexandria database"}, "ground_state": {"method": "r²SCAN+U", "program": "dft", "energy_above_hull_meV_per_atom": 32, "magnetic_order": "ferromagnetic", "kind_of_order_is_decided_in_this_method": false}, "notes_on_the_results": {"notes": ["With 2% less and more volume (steps of 0.02 in ln V), and the shape and atoms relaxed, in the same magnetic order, the pressure changes by +5.10 and −4.66 GPa, which is a bulk modulus of 244 GPa.", "The moments are too weak for a slope, at 0.000 μB per atom. From the squeezed cell to the stretched one, the integral of the spin density's size is 0.000, 0.000 and 0.000 μB per atom.", "The remaining notes are on the crystal's structure and ground state.", "The ground state's Fermi level lies about 1.3 eV above a gap of about 1.0 eV, with 2 electrons between them for every 17 atoms.", "The crystal comes out as a metal with its U, which suits insulators: a U favours moments, and an order of charges or orbitals that would open a gap can be missed.", "The moments vanish in a run with spin–orbit coupling, so the magnetic order that is given may exist only without it."]}, "run_times": {"this_property": ["r²SCAN+U relaxation in a fixed cell, 6 runs (17 atoms, 8×8×8 k-mesh, spin-polarised, 3 steps): 20 to 23 s each on 16 vCPUs (AMD EPYC), summing to 2.1 min."]}}